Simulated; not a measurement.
{"formula": "IrSnP", "space_group": "P2_1/c", "property": "Mössbauer parameters", "of": {"nucleus": "119Sn"}, "method": {"name": "r²SCAN", "program": "dft", "known_error": "In our tests its isomer shifts missed 27 measured ones by 0.12 mm/s on average, and its splittings were typically a quarter off, and too large for tin(II)."}, "notes": ["The parameters are for atoms at rest. Velocities are for the γ ray of 23.87 keV. The splitting has the sign of eQVzz, for the excited level's tabulated quadrupole moment Q of −132 mb (Stone, IAEA, INDC(NDS)-0833, 2021).", "The isomer shift is against CaSnO₃ or SnO₂, from the density at the nucleus by a straight line that is fitted to the measured shifts of 27 sites. How well it ranks similar crystals hasn't been tested.", "Spin–orbit coupling is left out, which can move the gradients at and beside Ir and Sn. In our tests it moved some heavy elements' by next to nothing, and Bi's in Bi₂Se₃ by over half."], "structure": {"cell": {"a": 6.252, "b": 6.162, "c": 6.329, "beta": 110.45}, "sites": [["Ir", "4e", 0.1956, 0.0274, 0.194], ["Sn", "4e", 0.3509, 0.6254, 0.1278], ["P", "4e", 0.1472, 0.1371, 0.8318]], "relaxed_in": "r²SCAN", "starting_structure": "a calculated one from the Alexandria database"}, "values": {"sites": {"Sn": {"isomer_shift_mm_per_s": 2.15, "quadrupole_splitting_mm_per_s": -1.29, "Vzz_1e21_V_per_m2": 15.4, "asymmetry": 0.25, "Vzz_axis": "towards a neighbouring P"}}}, "ground_state": {"method": "r²SCAN", "program": "dft", "energy_above_hull_meV_per_atom": 83, "magnetic_order": "none"}, "notes_on_the_results": {"notes": ["By Löwdin's projections, Sn's valence shell holds 1.53 s and 2.41 p electrons, of which the p orbital along the axis of Vzz holds 0.66 electrons, and the two across it 0.87 each on average. These counts move charge from anions to cations, so they compare only between sites with like neighbours, and to about 0.03 electron. In our tests such counts followed large changes of a gradient, but not always those of about 10%. In a few test crystals an s electron was worth about +3.6 mm/s of shift, and a p electron −0.4."]}, "run_times": {"this_property": ["r²SCAN single point with electric field gradients, 2 runs (12 atoms): 10 s (392 k-points) and 16 s (864 k-points) on 16 vCPUs (AMD EPYC).", "r²SCAN single point (12 atoms, 392 k-points): 18 s on 16 vCPUs (AMD EPYC).", "Together these used 12 vCPU-minutes."]}}